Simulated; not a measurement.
{"formula": "TlPrMo2O8", "space_group": "P4/nnc", "property": "Bader charges", "method": {"name": "r²SCAN, with Bader's analysis of the density", "program": "our DFT code", "known_error": "In our tests on ten compounds of lanthanides with 4f in the core, our DFT code's charge on the lanthanide was 0.03 to 0.08 e higher than VASP's, and no other element's differed by more."}, "notes": ["A Bader charge is not an oxidation state: in a salt it's usually smaller, and in an alloy it also counts how the atoms share the space.", "Our own script averages the atoms' charges, and gives any maximum of the density on a bond between two like atoms of a non-metal or metalloid to those atoms.", "The values leave out spin–orbit coupling.", "The remaining notes are on the crystal's structure and ground state.", "Pr is calculated as trivalent, with its 4f electrons held in the core, so their moment and levels are left out. Its PAW file is pslibrary's, regenerated with an added f projector that was set by agreement with VASP.", "Pr's filled 4f level can really lie above the anions' bands, and narrow the gap greatly.", "The gap in r²SCAN is usually too narrow, unless a real 4f level lies inside it.", "The ground state's values with spin–orbit coupling are our DFT code's without it, plus the changes that VASP finds in r²SCAN, since our DFT code can't add it with our PAW files that hold 4f electrons in the core."], "values": {"mean_charges_e": {"Tl": 0.84, "Pr": 2.36, "Mo": 2.73, "O": -1.08}, "mean_basin_volumes_Å3": {"Tl": 29.6, "Pr": 16.8, "Mo": 10.7, "O": 15.5}}, "structure": {"origin_choice": 2, "cell": {"a": 6.312, "c": 9.633}, "sites": [["Tl", "2a", 0.25, 0.25, 0.25], ["Pr", "2b", 0.25, 0.25, 0.75], ["Mo", "4d", 0.25, 0.75, 0], ["O", "16k", 0.0585, 0.6329, 0.1102]], "relaxed_in": "r²SCAN", "starting_structure": "a calculated one from the Materials Project"}, "ground_state": {"method": "r²SCAN", "program": "our DFT code", "energy_above_hull_meV_per_atom": 0, "magnetic_order_without_4f_moments": "none"}, "run_times": {"this_property": ["Our DFT code, r²SCAN single point with Bader charges (24 atoms, 100 k-points): 24 s on 4 vCPUs (AMD EPYC)."]}}